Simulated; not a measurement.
{"formula": "Ca2InRh3O8", "space_group": "R3m", "property": "effective masses", "method": {"name": "r²SCAN without spin–orbit coupling or phonons, as the bare bands' conductivity masses, averaged over each edge's carriers at 300 K", "program": "The DFT code and BoltzTraP2 26.3.1"}, "notes": ["A carrier's mass is the harmonic mean over directions.", "The distance to the next band is the least at one k-point, among the states within 0.1 eV of the edge.", "Coordinates of k are in the reciprocal axes of the conventional cell.", "The remaining notes are on the crystal's structure and ground state.", "The gap of an oxide of Zn, Cd, In or tetravalent Sn in r²SCAN is often half the real one."], "caution": "Some of these results are doubtful; see the notes after them.", "structure": {"cell": {"a": 6.359, "c": 15.287}, "sites": [["Ca", "3a", 0, 0, 0], ["Ca", "3a", 0, 0, 0.3796], ["In", "3a", 0, 0, 0.6161], ["Rh", "9b", 0.1694, 0.8306, 0.833], ["O", "3a", 0, 0, 0.2308], ["O", "3a", 0, 0, 0.7627], ["O", "9b", 0.1519, 0.8481, 0.1], ["O", "9b", 0.1764, 0.8236, 0.571]], "relaxed_in": "r²SCAN", "starting_structure": "a calculated one from the Alexandria database"}, "values": {"electron_mass_mₑ": 0.77, "electron_masses_by_direction_mₑ": {"in the ab plane": 0.75, "along c": 0.82}, "electron_density_of_states_mass_mₑ": 1.6, "effective_density_of_conduction_states_at_300_K_per_cm3": 4.9e+19, "conduction_bottom_at": "zone-boundary point k = (0, 0.5, 1)", "distance_to_the_next_conduction_band_eV": 0.61, "hole_mass_mₑ": 4.4, "hole_masses_by_direction_mₑ": {"in the ab plane": 3.7, "along c": 7.6}, "hole_density_of_states_mass_mₑ": 7.3, "effective_density_of_valence_states_at_300_K_per_cm3": 4.9e+20, "valence_top_at": "zone-boundary point k = (0, 0.5, 1)", "distance_to_the_next_valence_band_eV": 0.41}, "ground_state": {"method": "r²SCAN", "program": "dft", "energy_above_hull_meV_per_atom": 114, "magnetic_order": "none"}, "notes_on_the_results": {"notes": ["The gap of these bands, 0.66 eV, is well under HSE06's with spin–orbit coupling, 2.08, but HSE06 can overstate the gaps of such compounds, so either may be the nearer."], "on_the_method": {"known_error": "We have no test on bands as narrow as its holes', whose masses depend strongly on the functional, and whose real carriers often hop as small polarons."}}, "run_times": {"this_property": ["r²SCAN single point with band energies (14 atoms, 5×5×5 k-mesh, bands at 44 k-points): 19 s on 4 vCPUs (AMD EPYC).", "r²SCAN single point with band energies, 4 runs (14 atoms, 5×5×5 k-mesh): from 13 s (bands at 165 k-points) to 23 s (bands at 320 k-points) on 16 vCPUs, summing to 73 s.", "BoltzTraP2, band interpolation and Boltzmann transport (14 atoms, 3 bands, 366 irreducible k-points): 7 s on 4 vCPUs (AMD EPYC).", "Together these used 21 vCPU-minutes."]}}